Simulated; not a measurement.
{"formula": "YZn2", "space_group": "Fd-3m", "property": "optical response and colour of a metal", "method": {"name": "r²SCAN", "program": "dft", "known_error": "In our tests on 21 metals, its reflectance near 633 nm missed the measured one by 4 percentage points in the median, but by 19 to 28 in copper, TiN and AuAl₂, and in an earlier test by 38 in VN."}, "notes": ["The spectrum is that of independent particles, without local fields or spin–orbit coupling. The free electrons' damping isn't calculated, but taken as 0.1 eV. The transitions between bands are smeared by 0.1 eV, and their lifetimes, which would smooth peaks and dips, are left out.", "A reflectance is a flat surface's at normal incidence, and the colour is that of its mirror reflection in daylight. They and ε are means over polarisations. The film is free-standing and has that mean ε, and the sunlight is AM1.5G. The sphere is far smaller than the wavelength, and a value for a range is a mean over photon energy. The dip is the lowest clear local minimum from 390 to 750 nm, and its place is only rough.", "The lowest plasmon is taken as the first energy at which ε₁ rises through zero with an ε₂ under 2, or under 5 if that zero is sharp. The strongest peak of energy loss can lie far higher. Over 8 eV ε₁ often grazes zero, so the plasmon can be many eV wide, and another zero could have counted. Its energy hasn't been tested against measurement."], "values": {"unscreened_plasma_energy_of_free_electrons_eV": 4.19, "lowest_plasmon_eV": 13.46, "interband_onset_eV": null, "reflectance_percent": {"450 nm": 42, "550 nm": 63, "633 nm": 67, "650 nm": 69}, "permittivity_at_633_nm": {"ε1": -11, "ε2": 13}, "dip_in_reflectance": {"wavelength_nm": 410, "reflectance_percent": 33}, "interband_ε2": {"0.5 eV": 66, "0.75 eV": 79, "1 eV": 62, "1.25 eV": 30, "1.5 eV": 23, "2 eV": 13, "3 eV": 7.2, "5 eV": 10}, "plasmonic_quality_−ε1/ε2_at_633_nm": 0.8, "colour_CIELAB": {"L*": 83, "a*": -3, "b*": 18, "C*": 18}, "sunlight_absorbed_by_an_opaque_piece_percent": 35, "daylight_through_a_10_nm_film_percent": 35, "absorption_of_a_small_sphere_in_water_um2_per_um3": {"400 to 700 nm": 26, "700 to 1350 nm": 4.0}, "mean_interband_ε2_from_800_to_2500_nm": 53}, "structure": {"origin_choice": 2, "cell": {"a": 7.671}, "sites": [["Y", "8a", 0.125, 0.125, 0.125], ["Zn", "16d", 0.5, 0.5, 0.5]], "relaxed_in": "r²SCAN", "starting_structure": "a calculated one from the Materials Project"}, "ground_state": {"method": "r²SCAN", "program": "dft", "energy_above_hull_meV_per_atom": 72, "magnetic_order": "none"}, "notes_on_the_results": {"notes": ["The mean ε₁ first rises through zero at 0.59 eV, but with an ε₂ of 80 that is too damped to count as a plasmon. The lowest zero that is sharp, or has little loss, is the plasmon at 13.46 eV.", "Up to 8 eV, the mean ε₂ of the transitions between bands has local peaks of 80 at 0.7 eV, 11 at 4.0 eV, 12 at 5.2 eV and 3.1 at 7.5 eV. It is already over 1 at 0.3 eV, the lowest energy that is looked at, so no onset is given. A clear window, in which it stays under 1 just above the plasmon, is looked for only where the plasmon lies under 5 eV.", "Between 0.5 and 5 eV, a small sphere of it in water absorbs with its most prominent peak at 2.73 eV, where its cross-section for each volume is 43 μm² per μm³ and ε is −2.2 + 6.6i. The sphere's plasmon needs ε₁ near −3.5 and a small ε₂.", "The remaining notes are on the crystal's structure and ground state.", "The crystal lies 72 meV per atom above another structure of this formula, one built by analogy with a form of TbZn₂, in space group Imma."]}, "run_times": {"this_property": ["r²SCAN single point with independent-particle optics (6 atoms, 8×8×8 k-mesh, 82 bands, k·p interpolation between the k-points): 54 s on 4 vCPUs (Intel Xeon)."]}}